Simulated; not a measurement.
{"reaction": "[Ce(HO₂)₃(H₂O)₄]⁺ + e⁻ ⇌ [Ce(HO₂)₃(H₂O)₃] + H₂O", "what": "Reduction of Ce(IV) with 3 × peroxide, at a net charge of +1, to Ce(III), with no proton", "ligand": {"name": "peroxide", "as_a_neutral_molecule": "H₂O₂", "SMILES_without_its_movable_protons,_and_with_its_donors_numbered": "[O-:1][O-:2]"}, "about": "An equilibrium in water at 25 °C and infinite dilution, of the sort that decides what wet etches, cleans and polishes dissolve and keep in solution. A complex here has one central atom, and is given in its lowest form found, with whatever number of bound waters that has. Ions and ligands are crossed to fill series, so many of these species would really precipitate, polymerise or react further, or form too slowly to be seen, and none of that is considered.", "series": ["Reduction of M(IV) with 3 × peroxide, at a net charge of +1, to M(III), with no proton", "Reduction of Ce(IV) with 3 × L, at a net charge of +1, to Ce(III), with no proton", "Reduction of Ce(IV) with n × peroxide, at a net charge of +4 − n, to Ce(III), with no proton", "Reduction of Ce(IV) with 3 × peroxide, at a net charge of q, to Ce(III), with no proton"], "method": {"solvent": "There are two models of the water, both inside a continuum. The fuller one gives each solute 12 explicit outer waters, beyond any that are bound to its centre. The other has no outer waters. The continuum has no hydrogen bonds, and hydrates small or highly charged ions too weakly, so without outer waters a reaction that neutralises charge is often too favourable by many powers of ten.", "structures": "The learned potential OrbMol-v2, with a cheap continuum and corrections from DFT, searched the number of bound waters, the donors, the protons' places, the shape and the conformation. The lowest forms were then relaxed in B3LYP-D4 by PySCF, in C-PCM water with SMD's radii, with def2-SVP on H to F, def2-TZVP on heavier atoms (less the main groups' f functions), and diffuse functions on N, chalcogens and halogens. They were ranked by their free energy in ωB97M-V, the main method, less 8 kJ/mol for each bound water, which is our estimate of its gain from outer waters. The lowest was given outer waters, as were any close second and any likely form with one or two more bound waters, which may last only among outer ones. The lowest of those was then taken, by that method and the potential's vibrations, or by DFT's own where those were in doubt. It's used in every method. The model with no outer waters uses the form from which that cluster was begun, which needn't be its own lowest. Except under its clusters, a species is described below as it is with no outer waters.", "outer_waters": "The learned potential searched about 250 arrangements of the outer waters on that form, and B3LYP-D4 relaxed the whole of the likeliest cluster in which the solute keeps its protons and ligands. Its vibrations are from one-sided differences of DFT's forces, less the potential's estimate of their anharmonic error. A solute X has the chemical potential of X(H₂O)₁₂, less that of (H₂O)₁₂ at a twelfth of the liquid's concentration. One minimum so stands for the liquid's many arrangements. Bound waters may come off as it relaxes, which leaves more than 12 outer ones, and those further ones are subtracted at water's own chemical potential. The solute's conformation isn't searched again among the waters, so it may keep an inner hydrogen bond that they would really open. A free ligand, or an ion with only water's ligands, usually has the mean of two or three independent searches. Any CCSD(T) value with outer waters is ωB97M-V's, plus what CCSD(T) changes in the reaction without them, in which each proton is for this counted as H₃O⁺ less H₂O. There is none if a species has another form among the waters.", "free_energies": "All methods share the terms for nuclear motion: a rigid rotor with B3LYP-D4's unscaled harmonic vibrations, from differences of its forces, with Grimme's free-rotor entropy for modes under about 100 cm⁻¹. Small imaginary wavenumbers, which waters' nearly free turns often give, count as real. The terms include the spin's multiplicity and the symmetry number, which for a complex and its clusters is that of its donors on the nearest ideal polyhedron, halved if it's chiral and its ligand isn't. A linear complex has the whole molecule's, if that is larger. Other forms, conformers and orbital degeneracy aren't counted. Solutes are at 1 mol/L, and water is the pure liquid.", "stand_ins": "So it searched again, with a closed-shell element standing in for the centre, for the forms and outer waters of [Ce(HO₂)₃(H₂O)₄]⁺, and for the forms and outer waters of [Ce(HO₂)₃(H₂O)₃]. DFT relaxed both results with the real element, and the second was taken if it was clearly lower or a new form.", "energies": "Final energies are single points by PySCF, in the def2-TZVPD basis with density fitting, in SMD's continuum of water at 25 °C, with SMD18's radii for Br and I and at least 2 Å for each metal. Elements past Kr have def2's scalar-relativistic core potentials, and there is no other relativity, no spin–orbit coupling and no counterpoise correction. The second continuum is C-PCM, with 1.2 times the van der Waals radii (1.32 Å for H, and at least 2.4 Å for metals) and no surface tensions. The values in a vacuum are on the same structures. There most ions with two or more negative charges don't bind their last electrons, which only the basis holds in. Ce has def2-TZVP, with no diffuse functions. Open shells are unrestricted. Several fillings of the centre's open shell were tried where its levels lie close. ", "water": "With outer waters, a water molecule's chemical potential is the step from (H₂O)₁₂ to (H₂O)₁₃, by the means of about 16 searches of each. Without them, it's that of one molecule in the continuum, at 55.34 mol/L.", "protons": "With outer waters, the proton's chemical potential is calculated, as the step from (H₂O)₁₂ to H⁺(H₂O)₁₂. Without them it isn't calculated: its hydration free energy is −1112.5 kJ/mol, which Tissandier and colleagues derived from measurements (as given by Kelly, Cramer and Truhlar, J. Phys. Chem. B 111, 408).", "electrons": "The electron is at the standard hydrogen electrode, with H₂ gas at 1 bar calculated in the same method.", "properties": "Charges, spins and Wiberg's bond orders are of ωB97M-V's orbitals in SMD, in intrinsic atomic orbitals that are built on the free atoms' Hartree–Fock orbitals. The frontier levels are that calculation's too, where the lowest empty one is often a diffuse state, and the dipole is about the centre of mass.", "tests": "Of 464 species that were searched again with twice the starts, 13 came out over 14 kJ/mol lower with outer waters, which is 2.5 powers of ten in a constant, and 13 as much higher. The largest fall was 25 kJ/mol. Of 925 searches of outer waters on ions that had several, 1 ended over 25 kJ/mol above their middle one, or the lower of two. Such a stray is left out, but wouldn't be noticed in a complex with a ligand, which nearly always has only one. In 189 reactions with no outer waters, ωB97M-V/def2-QZVPPD was 2.9 kJ/mol from the main method on average (4.2% of their free energies' mean size). In 189 reactions with no outer waters, ωB97M-V by Psi4 was 0.9 kJ/mol from the main method on average (1.3% of their free energies' mean size).", "runs": "The runs below include those on rival forms, whose warnings needn't apply to the forms that are used."}, "results": [{"model": "with 12 outer waters", "equation": "[Ce(HO₂)₃(H₂O)₄]⁺ + e⁻ ⇌ [Ce(HO₂)₃(H₂O)₃] + H₂O", "known_error": "Against 76 potentials that were measured, or follow from measured constants, ωB97M-V's values with 12 outer waters were 0.20 V off on average (34% of their mean size), with a mean error of +0.12. The other methods' average misses were: PBE0-D3(BJ) 0.19, r²SCAN-D4 0.31, CCSD(T) 0.08 (on 12). Between like-charged cases that differ only in the ion or the ligand, the 104 changes were off by 35% of their measured mean size, and 96% of the 83 of 0.2 V or more had the right sign. Within one oxidation state, the 46 changes were off by 14% of their measured mean size, and 100% of the 35 of 0.2 V or more had the right sign. The check of ωB97M-V, whose marks were 0.3 V, 50% and 85%, was passed. For the 4 with this case's charges, the mean error was +0.19. For the 3 with this ion, the mean error was +0.38. Too few have this ligand to give an error for those.", "scatter": "Independent searches of one solute's outer waters scatter by about 6 kJ/mol, which here is a standard deviation of about 0.08 in the value.", "standard potential against the hydrogen electrode, in V": {"ωB97M-V": 0.87, "PBE0-D3(BJ)": 0.97, "r²SCAN-D4": -0.09}, "agreement": "The 3 methods differ in sign, and span 1.06, or 122% of ωB97M-V's value. They share the structures and the model of the water, whose errors aren't in that spread."}, {"model": "with no outer waters", "equation": "[Ce(HO₂)₃(H₂O)₄]⁺ + e⁻ ⇌ [Ce(HO₂)₃(H₂O)₃] + H₂O", "known_error": "Against 76 potentials that were measured, or follow from measured constants, ωB97M-V's values with no outer waters were 0.47 V off on average (83% of their mean size), with a mean error of +0.43. The other methods' average misses were: PBE0-D3(BJ) 0.36, r²SCAN-D4 0.27, LC-ωPBE-D3(BJ) 0.44, CCSD(T) 0.29 (on 12). Between like-charged cases that differ only in the ion or the ligand, the 104 changes were off by 29% of their measured mean size, and 99% of the 83 of 0.2 V or more had the right sign. Within one oxidation state, the 46 changes were off by 18% of their measured mean size, and 100% of the 35 of 0.2 V or more had the right sign. The check of ωB97M-V, whose marks were 0.3 V, 50% and 85%, was missed. For the 4 with this case's charges, the mean error was +0.48. For the 3 with this ion, the mean error was +0.79. Too few have this ligand to give an error for those.", "standard potential against the hydrogen electrode, in V": {"ωB97M-V": 0.65, "PBE0-D3(BJ)": 0.43, "r²SCAN-D4": -0.55, "LC-ωPBE-D3(BJ)": 0.86}, "agreement": "The 4 methods differ in sign, and span 1.41, or 217% of ωB97M-V's value. They share the structures and the model of the water, whose errors aren't in that spread.", "in_another_continuum": {"ωB97M-V in C-PCM": 0.62}}], "free_energy's_parts_kJ_per_mol, with H₂ as the reductant": {"ωB97M-V energy in a vacuum": 985.4, "ωB97M-V SMD solvation": 126.0, "the protons' cited hydration": -1112.5, "B3LYP-D4 nuclear motion, with spin and symmetry": -61.7, "total with no outer waters": -62.8, "ωB97M-V change to the model with outer waters": -21.3, "total with 12 outer waters": -84.2}, "species": [{"species": "[Ce(HO₂)₃(H₂O)₄]⁺", "spin": "singlet", "coordination_number": 10, "shape": "irregular, and nearest to bicapped square antiprismatic", "bonds_to_the_centre": [{"donor": "O of HO₂", "B3LYP-D4_lengths_Å": [2.223, 2.224, 2.224], "ωB97M-V_bond_orders": [0.84, 0.85, 0.85]}, {"donor": "OH of HO₂", "B3LYP-D4_lengths_Å": [2.542, 2.551, 2.558], "ωB97M-V_bond_orders": [0.3, 0.29, 0.29]}, {"donor": "H₂O", "B3LYP-D4_lengths_Å": [2.566, 2.586, 2.593, 2.594], "ωB97M-V_bond_orders": [0.32, 0.3, 0.29, 0.29]}], "ωB97M-V_charges_e": {"Ce": 1.23, "HO₂, on average": -0.31, "H₂O, on average": 0.18}, "the_ligands'_movable_protons_are_on": {"O, bound to the centre": 3}, "most_positive_proton": {"on": "O", "ωB97M-V_charge_e": 0.431, "B3LYP-D4_bond_length_Å": 0.971}, "ωB97M-V_levels_eV": {"highest filled": -10.099, "lowest empty": -0.983}, "ωB97M-V_dipole_D": 8.62, "ωB97M-V_SMD_solvation_energy_kJ_per_mol": -393.6, "B3LYP-D4_zero_point_energy_kJ_per_mol": 382.0, "symmetry_number": 0.5, "searched": {"relaxations by the learned potential": 880, "constitutions ranked by DFT": 114, "forms that DFT began to relax": 25}, "other_forms": [{"form": "[Ce(HO₂)₃(H₂O)₃]⁺", "spin": "singlet", "shape": "tricapped trigonal prismatic", "donors": {"O of HO₂": 3, "OH of HO₂": 3, "H₂O": 3}, "the_ligands'_movable_protons_are_on": {"O, bound to the centre": 3}, "free_energy_above_it_with_no_outer_waters_kJ_per_mol": {"ωB97M-V": 1.9, "PBE0-D3(BJ)": -5.1, "r²SCAN-D4": 2.5, "LC-ωPBE-D3(BJ)": -6.6}}, {"form": "[Ce(HO₂)₃(H₂O)₂]⁺", "spin": "singlet", "shape": "dodecahedral", "donors": {"OH of HO₂": 3, "O of HO₂": 3, "H₂O": 2}, "the_ligands'_movable_protons_are_on": {"O, bound to the centre": 3}, "free_energy_above_it_with_no_outer_waters_kJ_per_mol": {"ωB97M-V": 17.2, "PBE0-D3(BJ)": 3.7, "r²SCAN-D4": 18.1, "LC-ωPBE-D3(BJ)": 0.7}}], "B3LYP-D4_harmonic_wavenumbers_cm⁻¹": "65i 64 71 78 85 92 93 96 104 105 121 128 132 134 139 143 159 162 194 205 215 222 234 241 263 309 322 354 358 407 411 419 426 427 441 471 537 545 557 909 911 928 1319 1329 1332 1559 1564 1568 1574 3659 3664 3680 3751 3751 3753 3754 3828 3830 3832 3834", "B3LYP-D4_atoms_Å": "Ce 0.000 0.000 0.000; O -1.222 0.351 1.824; O -0.963 -1.036 2.131; O -1.677 1.603 -1.062; O -0.638 1.012 -1.875; O 0.715 -1.821 -1.624; O 0.988 -1.980 -0.214; O 1.831 -0.141 1.832; O -2.093 -1.349 -0.617; O 0.647 2.387 0.753; O 2.224 0.641 -1.169; H -0.241 -1.000 2.790; H -2.471 1.077 -1.280; H 1.569 -1.520 -1.994; H 2.595 -0.697 1.608; H 2.201 0.723 2.075; H -1.942 -1.950 -1.365; H -2.403 -1.916 0.108; H 0.023 2.749 1.403; H 0.651 3.026 0.022; H 2.152 1.424 -1.738; H 2.953 0.833 -0.558", "its_clusters_with_outer_waters": [{"hydrogen_bonds_given_to_the_outer_waters": 11, "hydrogen_bonds_taken_from_them": 8, "ωB97M-V_charge_on_them_e": 0.32, "B3LYP-D4_bonds_to_the_centre_Å": {"O of HO₂": [2.238, 2.246, 2.272], "OH of HO₂": [2.504, 2.506, 2.531], "H₂O": [2.588, 2.618, 2.635, 2.635]}, "ωB97M-V_chemical_potential_less_that_with_no_outer_waters_kJ_per_mol": -9.5}], "the_first_cluster's_B3LYP-D4_atoms_Å": "Ce 0.000 0.000 0.000; O -1.594 -0.045 1.570; O -1.150 -1.408 1.725; O -1.456 1.875 -0.794; O -0.552 1.291 -1.752; O 0.834 -1.463 -1.890; O 0.784 -2.052 -0.576; O 1.952 -0.562 1.678; O -1.993 -1.197 -1.138; O 0.519 2.002 1.605; O 2.234 1.185 -0.738; H -0.619 -1.378 2.587; H -2.393 1.663 -1.128; H 1.820 -1.302 -2.041; H 2.477 -1.352 1.407; H 2.590 0.172 1.814; H -1.862 -2.173 -1.104; H -2.825 -1.028 -0.647; H 0.124 1.903 2.508; H 0.205 2.860 1.233; H 2.019 1.994 -1.267; H 2.761 1.503 0.028; O -0.387 1.533 4.137; H 0.155 1.987 4.800; H -0.127 0.585 4.198; O 3.371 -0.833 -2.142; H 3.922 -1.377 -1.558; H 3.152 -0.025 -1.616; O -3.908 1.403 -1.535; H -4.437 2.211 -1.449; H -4.186 0.821 -0.790; O -0.288 4.180 0.140; H -0.913 3.550 -0.280; H -0.829 4.915 0.468; O 3.209 1.866 1.739; H 3.802 2.455 2.227; H 2.285 2.179 1.884; O 1.165 -3.467 4.896; H 1.925 -3.390 5.493; H 1.513 -3.929 4.091; O 2.952 -2.913 0.728; H 3.783 -3.025 0.242; H 2.254 -2.720 0.052; O 1.251 3.292 -2.183; H 0.963 3.906 -1.482; H 0.512 2.637 -2.208; O 1.950 -4.691 2.581; H 2.558 -5.439 2.679; H 2.371 -4.101 1.911; O -1.195 -3.853 -0.988; H -0.374 -3.350 -0.764; H -1.470 -4.268 -0.157; O 0.386 -1.102 3.814; H 0.657 -1.934 4.282; H 1.110 -0.911 3.169; O -4.058 -0.322 0.549; H -4.655 -0.891 1.056; H -3.239 -0.193 1.095"}, {"species": "[Ce(HO₂)₃(H₂O)₃]", "spin": "doublet", "spins_tried": ["doublet"], "ωB97M-V_⟨S²⟩": 0.751, "coordination_number": 9, "shape": "irregular, and nearest to tricapped trigonal prismatic", "bonds_to_the_centre": [{"donor": "O of HO₂", "B3LYP-D4_lengths_Å": [2.368, 2.381, 2.388], "ωB97M-V_bond_orders": [0.54, 0.53, 0.52]}, {"donor": "OH of HO₂", "B3LYP-D4_lengths_Å": [2.594, 2.599, 2.608], "ωB97M-V_bond_orders": [0.25, 0.24, 0.24]}, {"donor": "H₂O", "B3LYP-D4_lengths_Å": [2.631, 2.645, 2.66], "ωB97M-V_bond_orders": [0.26, 0.26, 0.25]}], "ωB97M-V_charges_e": {"Ce": 1.24, "HO₂, on average": -0.55, "H₂O, on average": 0.14}, "ωB97M-V_spin_on_the_centre": 1.02, "the_ligands'_movable_protons_are_on": {"O, bound to the centre": 3}, "most_positive_proton": {"on": "O", "ωB97M-V_charge_e": 0.425, "B3LYP-D4_bond_length_Å": 0.97}, "ωB97M-V_levels_eV": {"highest filled": -7.788, "lowest empty": 0.5}, "ωB97M-V_dipole_D": 8.19, "ωB97M-V_SMD_solvation_energy_kJ_per_mol": -236.8, "B3LYP-D4_zero_point_energy_kJ_per_mol": 309.5, "symmetry_number": 0.5, "searched": {"relaxations by the learned potential": 1320, "constitutions ranked by DFT": 185, "forms that DFT began to relax": 28}, "other_forms": [{"form": "[Ce(HO₂)₃(H₂O)₂]", "spin": "doublet", "shape": "dodecahedral", "donors": {"O of HO₂": 3, "OH of HO₂": 3, "H₂O": 2}, "the_ligands'_movable_protons_are_on": {"O, bound to the centre": 3}, "free_energy_above_it_with_no_outer_waters_kJ_per_mol": {"ωB97M-V": -0.4, "PBE0-D3(BJ)": -7.2, "r²SCAN-D4": 0.1, "LC-ωPBE-D3(BJ)": -6.8}}, {"form": "[Ce(HO₂)₃(H₂O)]", "spin": "doublet", "shape": "capped octahedral", "donors": {"O of HO₂": 3, "OH of HO₂": 3, "H₂O": 1}, "the_ligands'_movable_protons_are_on": {"O, bound to the centre": 3}, "free_energy_above_it_with_no_outer_waters_kJ_per_mol": {"ωB97M-V": 8.8, "PBE0-D3(BJ)": -3.4, "r²SCAN-D4": 10.4, "LC-ωPBE-D3(BJ)": -3.7}}], "B3LYP-D4_harmonic_wavenumbers_cm⁻¹": "46 50 57 63 69 74 78 80 81 86 91 98 101 103 159 194 197 202 209 216 223 245 252 259 312 326 349 358 364 367 433 440 443 883 885 886 1251 1259 1262 1566 1567 1569 3724 3725 3728 3761 3762 3766 3838 3840 3844", "B3LYP-D4_atoms_Å": "Ce 0.000 0.000 0.000; O 0.019 1.593 -2.054; O -1.307 1.086 -1.668; O 0.488 -0.240 2.325; O -0.026 -1.595 2.063; O 1.017 -1.721 -1.269; O -0.344 -2.278 -1.193; O 2.517 0.796 -0.160; O -0.158 2.457 1.006; O -2.515 -0.305 0.712; H -2.650 -0.535 1.645; H 2.980 0.762 0.692; H 0.052 3.181 0.394; H 0.774 -2.150 2.067; H 0.381 2.631 1.794; H -0.700 -2.134 -2.087; H -3.075 0.473 0.560; H 0.234 1.090 -2.858; H 2.642 1.706 -0.474", "its_clusters_with_outer_waters": [{"hydrogen_bonds_given_to_the_outer_waters": 9, "hydrogen_bonds_taken_from_them": 9, "ωB97M-V_charge_on_them_e": -0.04, "B3LYP-D4_bonds_to_the_centre_Å": {"O of HO₂": [2.391, 2.446, 2.46], "OH of HO₂": [2.569, 2.601, 2.613], "H₂O": [2.587, 2.64, 2.659]}, "ωB97M-V_chemical_potential_less_that_with_no_outer_waters_kJ_per_mol": -47.0}], "the_first_cluster's_B3LYP-D4_atoms_Å": "Ce 0.000 0.000 0.000; O -0.113 1.768 -1.860; O -1.440 1.214 -1.583; O 0.837 -0.547 2.233; O 0.339 -1.851 1.795; O 0.825 -1.763 -1.388; O -0.587 -2.135 -1.387; O 2.502 0.727 -0.428; O -0.139 2.388 1.161; O -2.348 -0.260 1.054; H -2.339 -0.879 1.820; H 3.018 0.289 0.289; H -0.865 2.857 0.686; H 1.161 -2.430 1.737; H -0.408 2.417 2.111; H -0.932 -1.736 -2.237; H -2.754 0.574 1.401; H 0.116 1.446 -2.774; H 2.541 1.694 -0.223; O -1.573 -0.730 -3.446; H -1.672 0.004 -2.780; H -0.835 -0.403 -3.997; O -2.017 -2.027 3.204; H -1.717 -1.386 3.881; H -1.176 -2.222 2.734; O 2.614 -0.527 -2.962; H 1.902 -1.111 -2.602; H 2.793 0.044 -2.185; O 2.568 -3.290 1.626; H 3.152 -2.504 1.650; H 2.549 -3.578 0.678; O -2.358 3.252 -0.246; H -2.100 2.492 -0.858; H -2.441 4.045 -0.794; O 2.213 -3.966 -0.987; H 2.983 -3.922 -1.573; H 1.682 -3.136 -1.184; O -0.418 -0.045 4.481; H 0.127 -0.257 3.658; H 0.169 -0.183 5.238; O 2.257 3.362 0.273; H 1.396 3.120 0.694; H 2.830 3.640 1.003; O -1.158 2.409 3.697; H -0.954 3.110 4.334; H -0.879 1.552 4.118; O 3.461 -0.633 1.763; H 4.001 -0.212 2.448; H 2.510 -0.553 2.065; O -3.398 2.093 2.040; H -3.148 2.629 1.255; H -2.690 2.278 2.696; O 0.674 0.807 -4.274; H 0.960 1.416 -4.971; H 1.495 0.370 -3.923"}], "run_times": ["a search by a learned potential (OrbMol-v2, with a cheap continuum), with single points by B3LYP-D4 in C-PCM water in PySCF, 2 runs (28 atoms): 449 to 635 s each on 16 vCPUs (AMD EPYC).", "relaxation of the likeliest forms by B3LYP-D4 in C-PCM water, in PySCF (22 atoms): 1,322 s on 8 vCPUs (AMD EPYC).", "a search by a learned potential (OrbMol-v2, with a cheap continuum), with single points and forces by B3LYP-D4 in C-PCM water in PySCF, 4 runs (28 atoms): 715 to 1,678 s each on 16 vCPUs (AMD EPYC, Intel Xeon).", "relaxation of the likeliest forms by B3LYP-D4 in C-PCM water, in PySCF, 9 runs (25 to 28 atoms): 911 to 2,845 s each on 16 vCPUs (AMD EPYC, Intel Xeon).", "a search by a learned potential (OrbMol-v2, with a cheap continuum and a closed-shell stand-in for the centre), with single points and forces by B3LYP-D4 in C-PCM water in PySCF, 3 runs (28 atoms): 1,245 to 2,778 s each on 16 vCPUs (AMD EPYC).", "a search by a learned potential (OrbMol-v2, with a cheap continuum), with single points by B3LYP-D4 in C-PCM water in PySCF (3 atoms): 18 s on 8 vCPUs (AMD EPYC).", "relaxation of the likeliest forms by B3LYP-D4 in C-PCM water, in PySCF (3 atoms): 17 s on 4 vCPUs (AMD EPYC).", "vibrations by B3LYP-D4 in C-PCM water, in PySCF, 2 runs (2 to 3 atoms): 5 to 7 s each on 4 vCPUs (AMD EPYC).", "def2-TZVPD single points in PySCF, in four functionals in SMD water, and in ωB97M-V also in C-PCM and a vacuum, 23 runs (2 to 22 atoms): 5 to 1,971 s each on 4 vCPUs (AMD EPYC, Intel Xeon).", "def2-TZVPD single points in PySCF, in four functionals in SMD water, and in ωB97M-V also in C-PCM and a vacuum, 6 runs (25 to 28 atoms): 897 to 1,371 s each on 8 vCPUs (AMD EPYC, Intel Xeon).", "vibrations by B3LYP-D4 in C-PCM water, in PySCF, 6 runs (13 to 22 atoms): 344 to 1,036 s each on 16 vCPUs (AMD EPYC, Intel Xeon).", "a search of outer waters by a learned potential (OrbMol-v2, with a cheap continuum), 2 runs (55 to 58 atoms): 923 to 1,054 s each on 32 vCPUs (AMD EPYC).", "relaxation with outer waters by B3LYP-D4 in C-PCM water, in PySCF, 4 runs (55 to 58 atoms): 1,004 to 1,471 s each on 32 vCPUs (AMD EPYC, Intel Xeon).", "a search of outer waters by a learned potential (OrbMol-v2, with a cheap continuum), with a closed-shell stand-in for the centre, 2 runs (55 to 58 atoms): 1,114 to 1,677 s each on 32 vCPUs (AMD EPYC, Intel Xeon).", "vibrations with outer waters by B3LYP-D4 in C-PCM water, in PySCF, 7 runs (55 to 58 atoms): 2,036 to 5,030 s each on 32 vCPUs (AMD EPYC).", "def2-TZVPD single points in PySCF, in three functionals in SMD water, 2 runs (55 to 58 atoms): 1,355 to 2,090 s each on 32 vCPUs (AMD EPYC).", "a search by a learned potential (OrbMol-v2, with a cheap continuum and a closed-shell stand-in for the centre), with single points by B3LYP-D4 in C-PCM water in PySCF (28 atoms): 1,660 s on 16 vCPUs (AMD EPYC).", "relaxation by B3LYP-D4 in C-PCM water, in PySCF (2 atoms): 17 s on 4 vCPUs (AMD EPYC)."]}